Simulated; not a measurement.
{"film": "amorphous Ge₂As₃Se₅", "guest": "Pt", "method": "Plane-wave PAW DFT in our DFT code, at Γ, in fixed periodic cells with one added atom of the guest. Many starts were proposed by a learned potential, and r²SCAN found every structure here, with a cutoff of 330 eV, coarse grids and a held total spin. Energies are single points at those structures, with a free spin and the program's search for lower electronic states, in r²SCAN, r²SCAN+rVV10 and PBEsol at 570 eV, and in HSE06 and DD-PBE0 at 510 eV. (The cutoffs are smooth, and the program's warnings quote their upper ends, 10% higher.) Another method may prefer another site, spin or path than r²SCAN's. DD-PBE0 is PBE0 with 1/ε∞ of exact exchange, here 0.14. A full shell with a wide gap was tested for a magnetic state only in r²SCAN. There is no spin–orbit coupling, and no thermal or zero-point term. A cell's highest filled and lowest empty Kohn–Sham levels are given where they lie at the guest, shifted for its images, which can put them outside the gap.", "cells": "The film is modelled by 6 periodic cells, with no surface, which were chosen from 10 for a low energy and a wide gap. First a learned NEP potential quenched them from the melt at a median rate of about 0.5 K/ps under 0.3 GPa, and the learned PET-MAD-S 1.6 annealed those. r²SCAN, in an earlier build of our DFT code, then aged each by keeping whichever of over 100 local disturbances lowered it, and r²SCAN+rVV10 relaxed it to zero stress. This record uses 2 of them.", "check_against_measurements": "We found no measured energy of solution or charge level to check these against. In As₂Se₃, cells with Cu, Ag or Au are stablest at −1 at mid-gap, while tracers of all three drift as about +1 in the real glass. In HSE06, +1 lies under 0.1 eV higher (4% of the gap or less). The guest's Bader charge is nearly the same at both, so the glass holds the two further electrons. Ten ions' bonds in silica, two silicate glasses and As₂Se₃ were a mean of 3.7% from those in X-ray absorption, and mostly too long, which missed our mark of 3%. The measured ions have compensating charges nearby, which these lack, and six are in a glass of another composition.", "known_errors": "Cells scatter by a median 0.14 eV, and in 10 trials another seed's first search moved the stablest energy by a mean of 0.15 eV (each about 6% of a typical one), and at worst by 0.65 eV. In cells four times as large, 9 energies at charge +1 moved by a mean of 0.02 eV (about 1%), 16 at +2 by 0.10 eV (2%), and 10 at higher charges by 0.25 eV (5%), and at worst by 0.53 eV. About a tenth of charged sites have a potential that is centred away from the guest, and can be further off. VASP's r²SCAN, at the same structures, differed from 21 energies of solution by a mean of 0.04 eV (1.5%). A search twice as hard found a site over 0.1 eV lower for 16 of 81 charges, and ended that much higher for 3. Real films have rarer and deeper sites, and other defects, than a few small cells do, and their density may differ.", "film_alone": {"atoms_in_a_cell": {"As": 30, "Ge": 20, "Se": 50}, "density_g_per_cm3": 4.48, "r²SCAN_permittivity_at_Γ_as_a_median_of_three_cells": {"static": 9.21, "optical": 6.99}, "gap_at_Γ_eV": {"r²SCAN": 1.32, "r²SCAN+rVV10": 1.31, "PBEsol": 1.06, "HSE06": 1.78, "DD-PBE0": 1.85}, "flaws_summed_over_these_cells": {"As with 4 bonds": 1, "Ge with 3 bonds": 2, "Ge with 2 bonds": 2, "Se with 3 bonds": 3, "Se with 1 bonds": 2}}, "definitions": "An energy of solution is that of moving one atom from its own crystal (fcc Pt, relaxed in each semilocal method on a dense mesh), or from the vacuum, to the lowest site found in a cell. Any electrons go to or from the middle of that method's gap. A real contact sets another Fermi level, and each eV higher adds the charge × 1 eV, so a negative energy needn't mean that the metal dissolves. A charge is the whole cell's, and needn't be the guest's oxidation state. Its images are corrected by Kumagai and Oba's scheme. Charges from −1 to +4 were tried. A learned potential relaxed over 100 starts in a cell, in its voids and its bonds, and at each charge r²SCAN relaxed the lowest few and some others. The guest replaces no atom, so a slow reaction with the film could end lower. A charge has values only if r²SCAN leaves no loose electron, hole or spin in the film in at least half of the cells, though the film's own bonds may take up or give a pair of electrons. A level under 0 or over the gap lies in a band. Two of the film's atoms count as bonded up to 0.33 Å over their covalent radii's sum, unless both are Si, Ge, B or P and they share two or more N, O or C neighbours. A bond is listed as broken or made only if their distance also changes by over 0.5 Å, and a metal's contacts with metals, Si or Ge aren't listed.", "stablest_charge_at_mid-gap": {"r²SCAN": "0", "r²SCAN+rVV10": "0", "PBEsol": "0", "HSE06": "0", "DD-PBE0": "0"}, "its_mean_energy_of_solution_eV": {"from_its_crystal": {"r²SCAN": -0.42, "r²SCAN+rVV10": -0.4, "PBEsol": -0.48}, "from_the_free_atom": {"r²SCAN": -6.09, "r²SCAN+rVV10": -6.51, "PBEsol": -6.89, "HSE06": -5.57, "DD-PBE0": -5.69}}, "references'_moments_μB": {"the_free_atom": 2.0}, "mean_charge_levels_over_the_valence_edge_eV": {"r²SCAN": {"+4/+2": -0.35, "+2/+1": 0.09, "+1/0": 0.15, "0/−1": 1.06}, "r²SCAN+rVV10": {"+4/+2": -0.36, "+2/+1": 0.08, "+1/0": 0.15, "0/−1": 1.04}, "PBEsol": {"+4/+2": -0.35, "+2/+1": 0.02, "+1/0": 0.14, "0/−1": 1.0}, "HSE06": {"+4/+2": -0.06, "+2/0": 0.32, "0/−1": 1.45}, "DD-PBE0": {"+4/+2": -0.02, "+2/0": 0.37, "0/−1": 1.42}}, "methods_agree_on": {"the_stablest_charge": true, "the_sign_from_its_crystal": true, "the_sign_from_the_free_atom": true}, "by_charge": {"−1": {"mean_from_its_crystal_eV": {"r²SCAN": -0.02, "r²SCAN+rVV10": -0.01, "PBEsol": -0.01}, "mean_from_the_free_atom_eV": {"r²SCAN": -5.69, "r²SCAN+rVV10": -6.12, "PBEsol": -6.42, "HSE06": -5.01, "DD-PBE0": -5.2}, "r²SCAN_lowest_sites": {"cell 1": {"from_its_crystal_eV": 0.19, "charge_correction_in_that_eV": 0.11, "film's_bonds_changed": {"broken": {"As–Se": 1, "Ge–Se": 1}, "made": {"As–Se": 1, "Ge–Se": 1}}, "neighbours_Å": "As 2.40, Se 2.42, Se 2.43, Se 2.57", "guest's_Bader_charge_e": -0.1, "cell's_moment_μB": 1.0, "atoms_within_3.6_Å_of_the_guest_xyz": "As 0.06 1.86 1.51; Se 2.01 -0.75 1.12; Se -2.17 0.60 -0.93; Se -0.49 -2.45 -0.60; As 0.73 -2.81 1.47; As 0.99 0.27 3.21; Ge -2.24 1.36 2.23; Se -2.70 -0.97 1.97"}, "cell 2": {"from_its_crystal_eV": -0.23, "charge_correction_in_that_eV": 0.18, "film's_bonds_changed": {"broken": {"As–As": 1, "As–Se": 2}}, "neighbours_Å": "As 2.44, As 2.45, Se 2.46, As 2.50", "guest's_Bader_charge_e": -0.31, "cell's_moment_μB": 1.0, "guest's_Hirshfeld_moment_μB": 0.04, "atoms_within_3.6_Å_of_the_guest_xyz": "As -1.09 1.12 1.87; As 1.23 -1.30 1.68; Se 1.44 -0.98 -1.73; As -1.26 1.04 -1.90; Se 3.16 1.23 0.38; As -0.14 -2.62 -2.41"}}}, "0": {"mean_from_its_crystal_eV": {"r²SCAN": -0.42, "r²SCAN+rVV10": -0.4, "PBEsol": -0.48}, "mean_from_the_free_atom_eV": {"r²SCAN": -6.09, "r²SCAN+rVV10": -6.51, "PBEsol": -6.89, "HSE06": -5.57, "DD-PBE0": -5.69}, "r²SCAN_lowest_sites": {"cell 1": {"from_its_crystal_eV": -0.25, "film's_bonds_changed": {"broken": {"As–Se": 1, "Ge–Se": 1}, "made": {"As–Se": 1, "Ge–Se": 1}}, "neighbours_Å": "As 2.40, Se 2.42, Se 2.43, Se 2.56", "guest's_Bader_charge_e": -0.1, "cell's_moment_μB": 0, "atoms_within_3.6_Å_of_the_guest_xyz": "As 0.05 1.86 1.52; Se 2.00 -0.76 1.13; Se -2.17 0.60 -0.92; Se -0.50 -2.44 -0.60; As 0.70 -2.81 1.47; As 0.97 0.27 3.22; Ge -2.25 1.34 2.22; Se -2.70 -0.99 1.96"}, "cell 2": {"from_its_crystal_eV": -0.59, "film's_bonds_changed": {"broken": {"As–As": 1, "As–Se": 1}, "made": {"As–Se": 1}}, "neighbours_Å": "Se 2.39, As 2.45, As 2.50, Se 2.50", "guest's_Bader_charge_e": -0.19, "cell's_moment_μB": 0, "atoms_within_3.6_Å_of_the_guest_xyz": "Se 1.90 -1.25 -0.72; As -0.33 0.43 -2.39; As 0.09 0.07 2.49; Se -2.23 1.02 0.50; As -1.09 -1.89 -2.84"}}}, "+1": {"mean_from_its_crystal_eV": {"r²SCAN": 0.09, "r²SCAN+rVV10": 0.1, "PBEsol": -0.09}, "mean_from_the_free_atom_eV": {"r²SCAN": -5.58, "r²SCAN+rVV10": -6.01, "PBEsol": -6.5, "HSE06": -4.96, "DD-PBE0": -5.14}, "r²SCAN_lowest_sites": {"cell 1": {"from_its_crystal_eV": 0.28, "charge_correction_in_that_eV": 0.12, "film's_bonds_changed": {"broken": {"As–Ge": 1}}, "neighbours_Å": "As 2.40, Ge 2.43, Se 2.49, Se 2.54, Se 2.90, Ge 3.00", "guest's_Bader_charge_e": -0.28, "cell's_moment_μB": 1.0, "guest's_Hirshfeld_moment_μB": 0.21, "atoms_within_3.6_Å_of_the_guest_xyz": "As 0.25 0.68 2.29; Ge -2.40 -0.26 0.29; Se 0.84 -2.28 0.54; Se -0.49 2.45 -0.43; Se -0.29 -1.56 -2.43; Ge 1.49 1.49 -2.14"}, "cell 2": {"from_its_crystal_eV": -0.1, "charge_correction_in_that_eV": 0.08, "film's_bonds_changed": {"broken": {"As–As": 1, "As–Se": 1}, "made": {"As–Se": 1}}, "neighbours_Å": "Se 2.40, As 2.46, Se 2.48, As 2.50", "guest's_Bader_charge_e": -0.17, "cell's_moment_μB": 1.0, "guest's_Hirshfeld_moment_μB": 0.02, "atoms_within_3.6_Å_of_the_guest_xyz": "Se 1.93 -1.25 -0.69; As -0.29 0.38 -2.41; Se -2.22 1.01 0.48; As 0.00 -0.02 2.50"}}}, "+2": {"mean_from_its_crystal_eV": {"r²SCAN+rVV10": 0.67, "PBEsol": 0.42}, "mean_from_the_free_atom_eV": {"r²SCAN": -5.01, "r²SCAN+rVV10": -5.44, "PBEsol": -5.99, "HSE06": -4.44, "DD-PBE0": -4.58}, "r²SCAN_lowest_sites": {"cell 1": {"charge_correction_in_that_eV": 0.49, "film's_bonds_changed": {"broken": {"As–Ge": 1}}, "neighbours_Å": "Ge 2.42, As 2.45, Se 2.49, Se 2.52, Ge 2.88, Se 3.06", "guest's_Bader_charge_e": -0.25, "cell's_moment_μB": 0, "atoms_within_3.6_Å_of_the_guest_xyz": "Ge -2.37 -0.37 0.35; As 0.26 0.62 2.36; Se -0.66 2.37 -0.36; Se 0.83 -2.32 0.51; Ge 1.48 1.26 -2.12; Se -0.39 -1.77 -2.47"}, "cell 2": {"charge_correction_in_that_eV": 0.4, "film's_bonds_changed": {"broken": {"As–Se": 2, "Se–Se": 1}, "made": {"As–Se": 2, "Ge–Se": 1}}, "neighbours_Å": "Se 2.42, Se 2.44, Se 2.47, Se 2.50", "guest's_Bader_charge_e": 0.06, "cell's_moment_μB": 0, "atoms_within_3.6_Å_of_the_guest_xyz": "Se 1.07 -2.12 -0.44; Se -1.31 -0.52 -1.99; Se 1.82 0.67 1.53; Se -1.11 2.07 0.84; As 1.88 0.94 -2.45; Se -1.76 -1.41 2.53; As 0.07 -2.47 -2.56"}}}, "+4": {"mean_from_its_crystal_eV": {"r²SCAN": 2.68, "r²SCAN+rVV10": 2.7, "PBEsol": 2.19}, "mean_from_the_free_atom_eV": {"r²SCAN": -2.98, "r²SCAN+rVV10": -3.41, "PBEsol": -4.23, "HSE06": -2.53, "DD-PBE0": -2.69}, "r²SCAN_lowest_sites": {"cell 1": {"from_its_crystal_eV": 2.73, "charge_correction_in_that_eV": 1.45, "film's_bonds_changed": {"broken": {"As–As": 1, "As–Ge": 1}, "made": {"As–Se": 2}}, "neighbours_Å": "Ge 2.42, As 2.44, Se 2.49, Se 2.50, Ge 2.89, Se 3.07", "guest's_Bader_charge_e": -0.24, "cell's_moment_μB": 0, "atoms_within_3.6_Å_of_the_guest_xyz": "Ge -2.36 -0.36 0.37; As 0.28 0.62 2.35; Se -0.64 2.38 -0.37; Se 0.83 -2.31 0.49; Ge 1.47 1.31 -2.12; Se -0.35 -1.76 -2.49"}, "cell 2": {"from_its_crystal_eV": 2.64, "charge_correction_in_that_eV": 1.32, "film's_bonds_changed": {"broken": {"As–Se": 2, "As–As": 1, "Se–Se": 1}, "made": {"As–Se": 4, "Ge–Se": 1}}, "neighbours_Å": "Se 2.42, Se 2.45, Se 2.47, Se 2.50", "guest's_Bader_charge_e": 0.07, "cell's_moment_μB": 0, "atoms_within_3.6_Å_of_the_guest_xyz": "Se 1.07 -2.12 -0.42; Se -1.30 -0.52 -2.01; Se 1.81 0.68 1.53; Se -1.12 2.07 0.84; As 1.89 0.94 -2.43; Se -1.75 -1.38 2.48; As 0.10 -2.47 -2.55"}}}}, "charges_with_no_value": {"+3": "In r²SCAN a hole lies in the film, or in a new bond between its anions, in most or all of the cells."}, "doubts": ["Some of these results are doubtful; see the notes after them."], "notes_on_the_results": {"doubts": ["At charge −1 in cell 1, in r²SCAN, r²SCAN+rVV10, PBEsol, HSE06 and DD-PBE0, much of the spin lies in the film, away from the guest.", "At charge −1 in cell 1, the guest binds to or undoes a flaw of the cell's own (As with 4 bonds, Ge with 2 bonds, Se with 1 bonds), which may hold some of the charge, and may be rarer in a real film.", "At charge −1 in cell 1, the film ends 0.21 eV lower in r²SCAN once the guest is taken out again, and that gain isn't counted.", "At charge −1 in cell 2, the guest binds to or undoes a flaw of the cell's own (Se with 1 bonds), which may hold some of the charge, and may be rarer in a real film.", "At charge 0 in cell 1, the guest binds to or undoes a flaw of the cell's own (As with 4 bonds, Ge with 2 bonds, Se with 1 bonds), which may hold some of the charge, and may be rarer in a real film.", "At charge 0 in cell 1, the film ends 0.21 eV lower in r²SCAN once the guest is taken out again, and that gain isn't counted.", "At charge 0 in cell 2, the guest binds to or undoes a flaw of the cell's own (Se with 1 bonds, Se with 3 bonds), which may hold some of the charge, and may be rarer in a real film.", "At charge +1 in cell 1, the guest binds to or undoes a flaw of the cell's own (Ge with 2 bonds, Se with 1 bonds), which may hold some of the charge, and may be rarer in a real film.", "At charge +1 in cell 2, in r²SCAN, r²SCAN+rVV10, PBEsol, HSE06 and DD-PBE0, a hole lies in the film, or in a new bond between its anions.", "At charge +1 in cell 2, the program questions the state or energy in HSE06 and DD-PBE0 (gap_may_close).", "At charge +1 in cell 2, the guest binds to or undoes a flaw of the cell's own (Se with 1 bonds, Se with 3 bonds), which may hold some of the charge, and may be rarer in a real film.", "At charge +2 in cell 1, the guest binds to or undoes a flaw of the cell's own (Ge with 2 bonds, Se with 1 bonds), which may hold some of the charge, and may be rarer in a real film.", "At charge +2 in cell 2, the guest binds to or undoes a flaw of the cell's own (Ge with 3 bonds, Se with 3 bonds), which may hold some of the charge, and may be rarer in a real film.", "At charge +4 in cell 1, the guest binds to or undoes a flaw of the cell's own (Ge with 2 bonds, Se with 1 bonds), which may hold some of the charge, and may be rarer in a real film.", "At charge +4 in cell 2, the guest binds to or undoes a flaw of the cell's own (Ge with 3 bonds, Se with 1 bonds, Se with 3 bonds), which may hold some of the charge, and may be rarer in a real film."]}, "run_times": ["the guest's starting places, by geometry alone, 2 runs: 8 to 9 s each on 4 vCPUs (AMD EPYC 9755).", "relaxations with a learned potential, and not DFT, 24 runs (101 atoms): 2 to 18 s each on one shared H100.", "relaxations at each charge, in r²SCAN at the searches' cutoff, in our DFT code, 2 runs (101 atoms): 315 to 339 s each on one H100.", "single points in r²SCAN, then r²SCAN+rVV10, then PBEsol, with the search for lower states, in our DFT code, 12 runs (100 to 101 atoms): 223 to 1,911 s each on 8 vCPUs (AMD EPYC, AMD EPYC 9755, Intel Xeon).", "single points in HSE06, then DD-PBE0, with the search for lower states, in our DFT code, 2 runs (100 atoms): 1,172 to 3,849 s each on 16 vCPUs (AMD EPYC, Intel Xeon).", "single points in HSE06, then DD-PBE0, with the search for lower states, in our DFT code, 10 runs (101 atoms): 49 to 79 s each on one H100.", "relaxations of the film with the guest taken out, in r²SCAN at the searches' cutoff, in our DFT code, 2 runs (100 atoms): 1,235 to 1,310 s each on 4 vCPUs (AMD EPYC 9755).", "single points in r²SCAN, with the search for lower states, in our DFT code, 2 runs (100 atoms): 299 to 746 s each on 8 vCPUs (AMD EPYC 9755).", "relaxations at each charge, in r²SCAN at the searches' cutoff, in our DFT code (101 atoms): 4,100 s on 4 vCPUs (AMD EPYC 9755).", "the free atom in r²SCAN, in our DFT code (1 atoms): 597 s on 8 vCPUs (Intel Xeon).", "the free atom in r²SCAN+rVV10, in our DFT code (1 atoms): 1,055 s on 8 vCPUs (Intel Xeon).", "the free atom in PBEsol, in our DFT code (1 atoms): 42 s on 8 vCPUs (AMD EPYC).", "the free atom in HSE06, in our DFT code (1 atoms): 280 s on 8 vCPUs (Intel Xeon).", "the free atom in DD-PBE0, in our DFT code (1 atoms): 98 s on 8 vCPUs (AMD EPYC 9755).", "the guest's own crystal, relaxed in r²SCAN, in our DFT code (1 atoms): 18 s on 8 vCPUs (Intel Xeon).", "the guest's own crystal, relaxed in r²SCAN+rVV10, in our DFT code (1 atoms): 19 s on 8 vCPUs (Intel Xeon).", "the guest's own crystal, relaxed in PBEsol, in our DFT code (1 atoms): 13 s on 8 vCPUs (Intel Xeon)."]}